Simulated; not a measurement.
{"film": "amorphous In–Ga–Zn oxide (In:Ga:Zn = 4:2:3)", "defect": "one or two trapped holes", "series": "Trapped holes in amorphous In–Ga–Zn oxide (In:Ga:Zn = 4:2:3), from site to site", "method": "Plane-wave PAW DFT in our DFT code, at the one k-point (¼, ¼, ¼) and at the film's own fixed lattice. r²SCAN found the structures, with the middle of a smooth cutoff at 330 eV in the searches and then at 540 eV. HSE06, DD-PBE0 and HISS are single points at those structures, at 510 eV. DD-PBE0 has 1/ε∞ = 0.267 of exact exchange, by the film's calculated ε∞, and HISS is a double range-separated hybrid. An even number of electrons was relaxed without spin, and then tested for a lower magnetic state in r²SCAN, but not in the hybrids. \"HSE06, relaxed\" is no single point, but has each structure converged again in HSE06. At each charge DFT relaxed starting structures about the site. Where a first round of those gave a form of the wanted sort, with an even number of electrons, a learned potential proposed more. The lowest form of that sort was taken, which needn't be the lowest in the cell. Where hops were searched, it then settled, step by step, into any lower minimum that it reaches with its charge kept, either over less than 0.2 eV or, if that minimum is no hop away, by a way no higher than its lowest hop. The film wasn't annealed about it. No atom comes or goes, and charge 0 is the perfect film. At +2 two O are bonded, as a peroxide. The first starts lay within about 3.5 Å of the chosen O, and were followed wherever they relaxed to. At +1 one hole is trapped, within 4.2 Å of the chosen O, and may lie on other atoms. A single hole counts as trapped if two atoms have at least 0.45 of its spin in r²SCAN, by Hirshfeld's moments. r²SCAN tends to spread a hole, and to distort the film too little about it. It may find none where a hybrid would, and the hybrids' single points may bind one too weakly. That, or a missed form, would make the correlation energy U too low. So a hole was also relaxed in HSE06 directly, with the metals pushed back from one O near the defect, and the spin set there. It began from r²SCAN's lowest minimum, or from the form with no hole, and r²SCAN's starts may include its result. In \"HSE06, relaxed\", levels and comparisons between sites take the lower of the two forms, unless that hole went over 4.2 Å away. Where it's over 0.1 eV the lower, those comparisons leave out the other methods' values that involve this charge, as a film's means always do. They leave out those values in every method where HSE06's hole didn't stay at the defect, and r²SCAN's lies over 0.2 eV above one that spread or went elsewhere. A formation energy has the Fermi level at the same method's conduction edge and has Kumagai and Oba's correction for a charge's images. A level (q/q′) is the Fermi level at which those charges' lowest forms tie. Unless they say otherwise, levels are counted from the same method's conduction edge in the perfect cell, with its atoms at rest, so a positive one is in the band. The valence edge is that cell's highest filled level, and a level under it means that the holes would rather be in the band. Two charges' forms may lie at different places, and what is calculated from both then includes the energy of that move. The edges are from a 2×2×2 mesh through Γ. Electrons that spread over more than a quarter of the atoms are the band's, and give no value. Atoms' charges and spins, lengths and harmonic wavenumbers are r²SCAN's, the last with all but the defect's own atoms held. A free energy adds the ideal gases, those atoms' modes and an O₂'s spin states, less the chosen O's three modes for each O of the film that those atoms include or replace, and no other change in the film's vibrations or edges. To see whether the glass itself had relaxed, each of r²SCAN's forms was undone and relaxed, which can miss a gain. A form one hop away wasn't, and may include one. It's the end of a hop that was recorded, and others may end lower. In, Ga and Zn count as bonded to O, F or N within 2.65, 2.35 and 2.5 Å, and to Cl within 0.35 more. Two anions are bonded within 2.1 Å, or 2.3 with Cl. A metal's count of O leaves out an added O₂. Its bond to O is broken or made if it passes that length by 0.15 Å on both sides. Coordinates are in Å from the middle of the defect's anions, or from the O that has most of a lone hole, as are a form's distances to the chosen site and to other forms. The film's change leaves out any atom that is added or taken out, with its bonds.", "film's_making": "The film is modelled by 6 cubic, periodic and stoichiometric cells of 168 atoms, with no surface and no hydrogen of their own. A learned potential cooled each from a melt, at 10 K/ps from 1,900 to 700 K, at no pressure. 2 more of this film's cells were dropped for beginning to crystallise. r²SCAN relaxed the cells to zero pressure, though a cube keeps a shear stress of about 1 GPa, and aged them: it put a vacancy (neutral, and +2) or a proton at each O, or a hydride beside each metal atom, relaxed, undid that and relaxed again, and kept any form that was over 0.04 eV lower with no O–O or metal–metal bond. A wider search can still find lower ones. A sputtered or ALD film isn't made so, and its structure may differ.", "known_errors": "At 30 sites of ten such defects in three compositions, r²SCAN's search was repeated with up to twice the starts and other random shakes. Of their 55 forms, 51 kept their energy within 0.05 eV. The other four differed by 0.3 to 0.5 eV (20 to 35% of r²SCAN's mean gap), two each way, so a search can miss a lower form. In cells four times as large, relaxed again in r²SCAN at the lower cutoff and with no new search, 55 formation energies moved by 0.13 eV, and 39 levels by 0.12 (root mean squares; both about 9% of that gap). Those of charged added O, of two holes and of two trapped electrons moved by up to 0.5. One lone hole spread further there. At the same structures, 16 r²SCAN levels differed in VASP by 0.04 eV, and 47 formation energies by 0.08 (root mean squares; 3 and 6% of that gap). From each method's conduction edge, 27 two-electron levels of added O, and of N, F or Cl in an O's place, lay on average 0.60 eV higher in r²SCAN than in the RPA with G₀W₀'s edge, and 0.42 higher in HSE06 (20 and 14% of G₀W₀'s gap). DD-PBE0's and HISS's differed from the RPA's by 2 and 4% of it (root mean squares).", "lab_check": "No energy or level of this defect in an amorphous film was compared with a measurement, so those and their trends with composition are unchecked. We found no sound measured energy of a peroxide of In, Ga or Zn. In crystals, the enthalpies of making Li₂O₂, SrO₂ and BaO₂ from their metals' oxides and O₂ were compared with measured ones, at 298 K and with r²SCAN's harmonic modes. HSE06's were too high by 0.29 eV for each added O (a root mean square; 49% of their size), which misses our bar of 0.2 eV, DD-PBE0's by 49%, HISS's by 41% and r²SCAN's by 27%. HSE06's changes between metals were off by 17% of the measured changes, within our bar of 50%. In crystalline β-Ga₂O₃ a spin resonance is put down to a hole that traps itself on one O, though that is disputed. r²SCAN's search found none there, which is a miss. HSE06's direct relaxation was added after that, and so doesn't count, but traps one, with its level 0.14 eV (3% of the gap) over the valence edge. HSE06's gap of amorphous InGaZnO₄ is 21% under measured ones, and DD-PBE0's and HISS's are 8 to 9% over.", "cell": {"atoms": "In32 Ga16 Zn24 O96", "side_Å": 13.03, "film's_density_g/cm³": 6.04}, "site": "cell 6, site 142, an O that was chosen for having the largest share of its cell's highest filled level in r²SCAN", "that_O_in_the_perfect_film": {"its_metals_(and_how_many_O_each_has)": "Ga at 1.83 Å (5 O), Zn at 1.89 Å (4 O), Zn at 1.92 Å (5 O)", "Bader_charge_e": -1.29, "electron's_potential_energy_over_the_mean_at_O_eV": 0.87, "atoms_within_3.5_Å_of_it_xyz": "O 0.00 0.00 0.00; Ga -1.34 0.78 0.97; Zn -0.37 -1.61 -0.91; Zn 1.64 0.21 0.97; O 0.09 0.86 2.47; O -2.66 0.44 -0.50; O 2.75 -0.18 -0.79; O 0.20 -1.03 -2.74; Ga 1.87 -0.20 -2.38; O 0.87 -2.92 -0.09; O -1.56 2.65 0.69; O -2.12 -2.51 -0.44; Ga 1.22 -2.59 1.68; O -2.46 -0.07 2.29; O -0.48 -2.25 2.49; O 2.33 -1.24 2.20"}, "cell's_gap_eV": {"r²SCAN": 1.01, "HSE06": 2.14, "DD-PBE0": 3.0, "HISS": 3.04, "HSE06, relaxed": 2.21}, "calculated_static_permittivity_in_the_correction": 13.1, "charges": [{"charge": "+2", "starting_structures": "48, of which 8 shared their charge with a band, or had no bond to hold it", "it_is": "a peroxide ion", "bonds": ["O–O at 1.486 Å"], "its_anions": [{"atom": "O", "its_metals_(and_how_many_O_each_has)": "Zn at 1.96 Å (4 O), In at 2.17 Å (6 O)", "Bader_charge_e": -0.72}, {"atom": "O", "its_metals_(and_how_many_O_each_has)": "Ga at 1.91 Å (4 O), Zn at 2.08 Å (4 O)", "Bader_charge_e": -0.7}], "from_the_chosen_site_Å": 1.94, "film's_change": {"furthest_move": "O by 1.21 Å", "move_over_0.5_Å": "1 O, 1 Zn and 1 Ga", "bonds_broken": "1 Ga–O and 2 Zn–O", "bonds_made": "1 Ga–O and 1 Zn–O"}, "atoms_within_3.5_Å_xyz": "O -0.67 0.11 -0.31; O 0.67 -0.11 0.31; Ga 0.51 0.93 1.92; Zn -1.85 -1.44 -0.08; Zn 1.41 -1.87 -0.50; In -1.13 2.21 -0.50; O 0.27 2.54 1.09; O -0.33 -2.77 0.09; O -0.63 -0.11 2.95; O 2.01 -1.02 -2.13; O -0.11 1.72 -2.68; Zn 0.87 0.10 -3.20", "its_own_atoms'_wavenumbers_cm⁻¹": [871, 570, 513, 241, 240, 182], "formation_energy_eV": {"r²SCAN": 2.43, "HSE06": 2.77, "DD-PBE0": 3.51, "HISS": 3.58, "HSE06, relaxed": 2.88}, "of_which_the_images'_correction_in_r²SCAN_eV": 0.42}, {"charge": "+1", "starting_structures": "11", "atoms_with_at_least_0.1_of_the_hole's_spin": [{"atom": "O", "its_metals_(and_how_many_O_each_has)": "Ga at 1.85 Å (5 O), Zn at 1.92 Å (5 O), Zn at 1.95 Å (4 O)", "Bader_charge_e": -1.13, "spin": 0.29}, {"atom": "O", "its_metals_(and_how_many_O_each_has)": "Zn at 1.93 Å (4 O), Zn at 2.08 Å (5 O), In at 2.11 Å (5 O), Ga at 2.15 Å (5 O)", "Bader_charge_e": -1.2, "spin": 0.18, "from_the_first_Å": 2.51}, {"atom": "Zn", "Bader_charge_e": 1.41, "spin": 0.11, "from_the_first_Å": 1.92}, {"atom": "O", "its_metals_(and_how_many_O_each_has)": "Ga at 1.84 Å (4 O), Zn at 2.01 Å (5 O), In at 2.08 Å (5 O)", "Bader_charge_e": -1.22, "spin": 0.11, "from_the_first_Å": 2.79}], "from_the_chosen_site_Å": 0.17, "film's_change": {"furthest_move": "Zn by 0.45 Å", "bonds_made": "1 Ga–O and 1 Zn–O"}, "atoms_within_3.5_Å_xyz": "O 0.00 0.00 0.00; Ga -1.37 0.89 0.86; Zn 1.64 0.42 0.90; Zn -0.31 -1.60 -1.07; O 0.22 1.00 2.30; O -2.58 0.53 -0.62; O 2.68 0.05 -0.78; O 0.21 -0.79 -2.76; O 0.97 -2.78 -0.15; Ga 1.87 -0.03 -2.43; O -1.52 2.74 0.55; Ga 1.31 -2.43 1.61; O -2.09 -2.40 -0.49; O -0.40 -2.11 2.41; O -2.38 0.04 2.21; O 2.40 -1.05 2.14", "formation_energy_eV": {"r²SCAN": 1.12, "HSE06": 1.84, "DD-PBE0": 2.26, "HISS": 2.47, "HSE06, relaxed": 1.77}, "of_which_the_images'_correction_in_r²SCAN_eV": 0.11, "the_hole_as_it_relaxed_in_HSE06_directly,_with_that_method's_lengths_and_spins": {"atoms_with_at_least_0.1_of_the_hole's_spin": [{"atom": "O", "its_metals_(and_how_many_O_each_has)": "Ga at 1.89 Å (5 O), Zn at 1.99 Å (5 O), Zn at 2.06 Å (5 O)", "spin": 0.64}, {"atom": "O", "its_metals_(and_how_many_O_each_has)": "Zn at 1.95 Å (4 O), Ga at 2.08 Å (5 O), In at 2.09 Å (5 O), Zn at 2.20 Å (5 O)", "spin": 0.17, "from_the_first_Å": 2.38}], "from_the_chosen_site_Å": 0.26, "from_the_other_charges'_forms_Å": {"+2": 2.0}, "film's_change": {"furthest_move": "Zn by 0.55 Å", "move_over_0.5_Å": "2 Zn", "bonds_broken": "1 Zn–O", "bonds_made": "1 Ga–O and 1 Zn–O"}, "formation_energy_eV": {"HSE06, relaxed": 1.77}}}], "between_the_charges'_forms_in_r²SCAN_Å": {"+2 and +1": 1.9}, "levels_from_the_conduction_edge_eV": {"(+2/0)": {"r²SCAN": -1.22, "HSE06": -1.39, "DD-PBE0": -1.76, "HISS": -1.79, "HSE06, relaxed": -1.44}, "(+2/+1)": {"r²SCAN": -1.31, "HSE06": -0.94, "DD-PBE0": -1.26, "HISS": -1.11, "HSE06, relaxed": -1.11}, "(+1/0)": {"r²SCAN": -1.12, "HSE06": -1.84, "DD-PBE0": -2.26, "HISS": -2.47, "HSE06, relaxed": -1.77}}, "those_levels_over_the_valence_edge_eV": {"(+2/0)": {"r²SCAN": -0.2, "HSE06": 0.75, "DD-PBE0": 1.24, "HISS": 1.25, "HSE06, relaxed": 0.76}, "(+2/+1)": {"r²SCAN": -0.3, "HSE06": 1.2, "DD-PBE0": 1.74, "HISS": 1.93, "HSE06, relaxed": 1.09}, "(+1/0)": {"r²SCAN": -0.1, "HSE06": 0.3, "DD-PBE0": 0.74, "HISS": 0.57, "HSE06, relaxed": 0.44}}, "correlation_energy_U,_the_second_electron's_level_less_the_first's_eV": {"r²SCAN": 0.2, "HSE06": -0.9, "DD-PBE0": -1.0, "HISS": -1.36, "HSE06, relaxed": -0.66}, "notes": ["In r²SCAN the level (+2/0) is under the valence edge, so that charge's holes would rather be in the band.", "In r²SCAN the level (+2/+1) is under the valence edge, so that charge's holes would rather be in the band.", "In r²SCAN the level (+1/0) is under the valence edge, so that charge's holes would rather be in the band."], "note_on_the_runs": "A run of rough relaxations has up to four, with the time of all and the steps of the longest.", "run_times": ["rough r²SCAN relaxations of a search, in our DFT code, 26 runs (168 atoms): 116 to 2,782 s each on 4 vCPUs (AMD EPYC, Intel Xeon).", "relaxations with a learned potential, and not DFT (168 atoms): 7 s on one shared H100.", "r²SCAN relaxation and single point, in our DFT code, 5 runs (168 atoms): 195 to 429 s each on 8 vCPUs (AMD EPYC).", "single points in HSE06, DD-PBE0, HISS, with the search for lower states, in our DFT code, 2 runs (168 atoms): 41 to 142 s each on one H100.", "HSE06 relaxation and single point, in our DFT code, 4 runs (168 atoms): 25 to 61 s each on one H100.", "r²SCAN force constants by finite differences, in our DFT code, 2 runs (168 atoms): 544 to 919 s each on 8 vCPUs (AMD EPYC, Intel Xeon).", "rough r²SCAN relaxations of a search, in our DFT code (168 atoms): 51 s on 8 vCPUs (AMD EPYC).", "single points in HSE06, DD-PBE0, HISS, with the search for lower states, in our DFT code (168 atoms): 53 s on one H200.", "single points in r²SCAN, HSE06, DD-PBE0, HISS, with the search for lower states, in our DFT code (168 atoms): 136 s on one H200.", "single points in HSE06, with the search for lower states, in our DFT code (168 atoms): 36 s on one H200."]}